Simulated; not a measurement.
{"property": "adsorption energy", "adsorbate": "HF", "adsorbate_name": "hydrogen fluoride", "adsorbate_formula": "HF", "surface": "bare α-Al₂O₃(1-102)", "series": ["Adsorption of the hydrides of C, N, O and F on bare α-Al₂O₃(1-102), changing the element", "Adsorption of the hydrogen halides on bare α-Al₂O₃(1-102), changing the halogen", "Adsorption of HF on bare Al₂O₃, changing its form and face", "Adsorption of HF on α-Al₂O₃(1-102), changing how the surface is ended"], "definition": "The energy of the slab with one adsorbate, less those of the relaxed clean slab and the free adsorbate, so that a negative one means binding. It has no zero-point, thermal or spin–orbit term.", "method": "Plane-wave PAW DFT, with a dipole correction and Gaussian smearing of 0.01 eV, extrapolated to none. r²SCAN+rVV10 relaxed the slabs at a cutoff of 570 eV with the Γ point. rev-vdW-DF2, RPBE-D3, HSE06-D3 and ωB97M-V are self-consistent single points on those structures, at 510 eV (570 for ωB97M-V). D3 is the dftd3 library's, with zero damping for RPBE and Becke–Johnson damping for HSE06. The free adsorbate is in a box, at Γ. The DFT code's cutoffs are the middle of a smooth edge, and its single points have its search for lower electronic states. The slab's runs have no spin, and that with the adsorbate was tested for a magnetic state.", "slab": "The slab was cut from the bulk crystal, with 3 layers of five planes, of which the lowest is held. Its back is bare and relaxed. Its cell has 90 O and 60 Al, and one adsorbate on one side, which is 0.82 per nm².", "search": "The learned potential PET-MAD with D3 proposed poses from 80 starts and 24 further moves, and a second search proposed other sites for a product. DFT took a few steps in 11 trials, and went on to relax 6. The search was for the whole molecule, and didn't look for its reactions, whose products may lie much lower. Starts were put in contact, so a barrier may lie between the gas and a structure here.", "known_errors": "Against 25 measured energies of small molecules on bare MgO, TiO₂ and ZnO, r²SCAN+rVV10 passed our check. It missed them by 0.12 eV on average (20% of their mean), always binding too strongly, and changes between like cases by 0.08 eV (23%). The other methods' errors in the energies were 9% in rev-vdW-DF2, 17% in RPBE-D3, 24% in HSE06-D3 and 19% in ωB97M-V. None of those adsorbates split or took the slab's atoms, so this case counts as unchecked. In 76 adsorptions of molecules on silicon and, less often, its oxide and nitride, mostly weak ones, the mean differences from our values corrected to CCSD(T) were 8% (0.05 eV) for r²SCAN+rVV10, 10% for rev-vdW-DF2, 12% for ωB97M-V, 15% for RPBE-D3 and 17% for HSE06-D3. In 70 random cases, two searches that were at least as thorough as this one differed by over 0.05 eV in five (by up to 1.2 eV, or about 50%), and in a sixth only one of them found a minimum with the molecule whole. So a lower structure is missed in a few per cent or more. In 25 cases, 1.3 to 2 times the area moved the energy by 0.02 eV on average (1%), and 0.19 at most. In 27 cases on nine crystalline faces, a slab half as thick again moved it by 0.01 eV on average (1%) and 0.08 at most, but on rutile TiO₂(110) the thickness moved it by up to 0.3 eV (12%).", "outcome": "No start stayed whole when DFT relaxed it, even one that began with no bond to the surface, so there is no value for the whole adsorbate. The rest is for the lowest product of those starts or of the same at other sites, which needn't be the lowest that there is.", "energy_of_that_product_eV": {"r²SCAN+rVV10": -2.25, "rev-vdW-DF2": -2.09, "RPBE-D3": -2.01, "HSE06-D3": -2.1, "ωB97M-V": -2.2}, "agreement": "The 5 functionals agree on the sign. They span 0.24 eV, or 11% of r²SCAN+rVV10's value.", "in_r²SCAN+rVV10": {"geometry": {"about": "A bond here is a distance within 0.4 Å of the sum of two covalent radii, or 0.3 Å with H.", "binding": "It is split into F (bonded to the surface's Al) and H (bonded to the surface's O). Within the adsorbate 1 F–H bond opened.", "bonds_to_the_surface": {"adsorbate F to surface Al (which had bonds to 5 O)": {"ang": [1.72], "bond_index_ICOBI": [0.52]}, "adsorbate H to surface O (which had bonds to 3 Al)": {"ang": [0.99], "bond_index_ICOBI": [0.72]}}, "hydrogen_bonds_ang": [{"surface O–H···F": 1.75}], "height_of_its_lowest_F_over_the_outermost_O_ang": 1.36, "largest_move_in_the_slab_but_for_H_ang": {"Al": 0.38}, "shortest_distance_to_its_periodic_images_ang": 9.57}, "rVV10's_term_within_the_whole_eV": -0.09, "bader_charges_e": {"net_on_the_adsorbate's_atoms": -0.23, "at_its_closest_bonds_before_and_after": {"adsorbate F": [-0.72, -0.88], "surface Al (which had bonds to 5 O)": [2.58, 2.61], "adsorbate H": [0.72, 0.66], "surface O (which had bonds to 3 Al)": [-1.7, -1.54]}}, "dipole_of_the_free_adsorbate_debye": 1.79, "shift_of_the_vacuum_level_on_adsorption_eV": 0.29, "other_relaxed_structures": [{"binding": "It is split into F (bonded to the surface's Al) and H (bonded to the surface's O). Within the adsorbate 1 F–H bond opened.", "energy_from_the_same_zero_eV": -2.0}], "structure": {"about": "In Å, from the slab's nearest atom, with z along the outward normal.", "cell_ang": [[10.798, 0.0, 0.0], [0.674, 11.272, 0.0], [0.0, 0.0, 26.0]], "adsorbate": ["F 1.64 -1.69 1.22", "H 0.34 -0.69 0.62"], "nearest_atoms_of_the_slab": ["O 0.00 0.00 0.00", "Al 2.42 -2.31 -0.19", "Al -1.77 -0.11 -0.59", "Al 1.45 1.19 -0.61", "O 2.21 -0.50 -1.10", "O 0.54 -2.55 -1.10", "Al 0.51 -0.92 -1.93", "O -1.93 -1.86 -0.15", "O 2.25 -4.14 -0.14", "O 4.21 -2.26 -0.14", "Al -1.06 -3.36 -0.56", "O -1.31 -0.72 -2.28", "O 0.63 1.07 -2.26", "O 0.51 2.62 -0.17", "O -1.91 1.68 -1.06", "O 2.80 -2.97 -2.28"]}}, "orbital_levels_from_the_vacuum_eV": {"about": "A thin slab's edges differ from a thick crystal's, and may be those of either face. An empty level within 1.2 eV of the vacuum is left out.", "r²SCAN+rVV10": {"clean_slab_over_the_whole_zone": {"highest_filled": -6.55, "lowest_empty": -1.76}, "free_adsorbate": {"highest_filled": -10.07}, "with_the_adsorbate_on_the_mesh": {"highest_filled": -6.78, "lowest_empty": -2.03, "shares_of_those_on_the_adsorbate": [0.0, 0.01]}}, "HSE06": {"clean_slab_over_the_whole_zone": {"highest_filled": -7.35, "lowest_empty": -1.57}, "free_adsorbate": {"highest_filled": -11.42}, "with_the_adsorbate_on_the_mesh": {"highest_filled": -7.59, "lowest_empty": -1.84, "shares_of_those_on_the_adsorbate": [0.0, 0.01]}}}, "runs_below": "They are those on the slab with its adsorbate, and any that ran out of memory. The references' had like inputs, and are left out with their warnings. The first steps were stopped after six on purpose, which the DFT code can call a failure.", "run_times": ["search for poses with the learned potential PET-MAD-S 1.6.0 and D3 (152 atoms): 560 s on 16 vCPUs (Intel Xeon).", "r²SCAN+rVV10 first steps from several poses in the DFT code, 3 runs (152 atoms): 131 to 274 s each on 8 vCPUs (AMD EPYC).", "r²SCAN+rVV10 relaxation, 6 runs (152 atoms): 54 to 267 s each on 8 vCPUs (AMD EPYC).", "relaxations with a learned potential, and not DFT (152 atoms): 27 s on one shared H100.", "r²SCAN+rVV10 single point, 2 runs (152 atoms): 141 to 196 s each on 8 vCPUs (AMD EPYC).", "rev-vdW-DF2 and RPBE single points (152 atoms): 47 s on 8 vCPUs (AMD EPYC).", "HSE06 single point (152 atoms): 15 s on one H200.", "ωB97M-V single point (152 atoms): 23 s on one H200."]}